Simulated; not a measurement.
{"formula": "C13H14ClN3O2", "space_group": "P2_1", "property": "effective masses", "method": {"name": "r²SCAN+rVV10 without spin–orbit coupling or phonons, as the bare bands' conductivity masses, averaged over each edge's carriers at 300 K", "program": "The DFT code and BoltzTraP2 26.3.1"}, "notes": ["A carrier's mass is the harmonic mean over directions.", "The distance to the next band is the least at one k-point, among the states within 0.1 eV of the edge.", "A density-of-states mass gives the effective density of states at 300 K, and can lie under the conductivity mass where a band isn't parabolic.", "Coordinates of k are in the reciprocal axes of the conventional cell.", "The remaining notes are on the crystal's structure and ground state.", "In a crystal of molecules, the gap in r²SCAN+rVV10 was typically 35 to 45% narrower than by G₀W₀ in our tests."], "structure": {"cell": {"a": 4.733, "b": 13.497, "c": 10.052, "beta": 98.21}, "sites": [["C", "2a", 0.0089, 0, 0.3859], ["C", "2a", 0.0213, 0.7499, 0.8958], ["C", "2a", 0.0359, 0.8531, 0.8322], ["C", "2a", 0.0547, 0.8305, 0.127], ["C", "2a", 0.0929, 0.3401, 0.7471], ["C", "2a", 0.0805, 0.9022, 0.3589], ["C", "2a", 0.0982, 0.2583, 0.9745], ["C", "2a", 0.0908, 0.932, 0.0604], ["C", "2a", 0.1688, 0.0544, 0.4885], ["C", "2a", 0.2136, 0.9232, 0.9289], ["C", "2a", 0.3197, 0.8605, 0.4346], ["C", "2a", 0.4051, 0.0094, 0.5614], ["C", "2a", 0.4849, 0.9132, 0.5355], ["H", "2a", 0.1181, 0.4685, 0.9583], ["H", "2a", 0.1099, 0.1983, 0.17], ["H", "2a", 0.1117, 0.1296, 0.5119], ["H", "2a", 0.1241, 0.8466, 0.7378], ["H", "2a", 0.1806, 0.3827, 0.1921], ["H", "2a", 0.2383, 0.7201, 0.9189], ["H", "2a", 0.242, 0.2073, 0.7574], ["H", "2a", 0.2271, 0.9788, 0.1317], ["H", "2a", 0.2235, 0.9966, 0.8837], ["H", "2a", 0.2686, 0.7985, 0.1565], ["H", "2a", 0.3015, 0.3755, 0.7766], ["H", "2a", 0.3778, 0.785, 0.4141], ["H", "2a", 0.3275, 0.3802, 0.4078], ["H", "2a", 0.4332, 0.8955, 0.949], ["O", "2a", 0.1287, 0.246, 0.6878], ["O", "2a", 0.3076, 0.211, 0.9528], ["N", "2a", 0.2321, 0.5397, 0.6959], ["N", "2a", 0.3182, 0.6225, 0.6722], ["N", "2a", 0.425, 0.6971, 0.6641], ["Cl", "2a", 0.3851, 0.5763, 0.3131]], "relaxed_in": "r²SCAN+rVV10", "starting_structure": "a measured one from the Crystallography Open Database"}, "values": {"electron_mass_mₑ": 7.4, "electron_masses_by_direction_mₑ": {"along b": 4.1, "at 9° from the normal to the ab plane": 7.9, "at 9° from a": 30}, "electron_density_of_states_mass_mₑ": 8.0, "effective_density_of_conduction_states_at_300_K_per_cm3": 5.6e+20, "conduction_bottom_at": "near k = (0.26, 0, 0.12)", "distance_to_the_next_conduction_band_eV": 0.0, "hole_mass_mₑ": 10, "hole_masses_by_direction_mₑ": {"at 3° from a": 6.1, "at 3° from the normal to the ab plane": 11, "along b": 24}, "hole_density_of_states_mass_mₑ": 7.6, "effective_density_of_valence_states_at_300_K_per_cm3": 5.3e+20, "valence_top_at": "zone-boundary point k = (0.5, 0, 0)", "distance_to_the_next_valence_band_eV": 0.0}, "ground_state": {"method": "r²SCAN+rVV10", "program": "dft", "energy_above_hull_meV_per_atom": 301, "magnetic_order": "none"}, "notes_on_the_results": {"notes": ["The remaining notes are on the crystal's structure and ground state.", "Its volume ends 8% smaller than in the measured structure from which it began. The calculation leaves out thermal and zero-point expansion."], "on_the_method": {"known_error": "We have no test on crystals of molecules or on bands as narrow as its electrons' and holes', whose masses depend strongly on the functional, and whose real carriers often hop as small polarons."}}, "run_times": {"this_property": ["r²SCAN+rVV10 single point with band energies, 6 runs (66 atoms, 20 k-points): from 9 s (bands at 1 k-point) to 2.8 min (bands at 196 k-points) on 16 vCPUs, summing to 7.3 min.", "BoltzTraP2, band interpolation and Boltzmann transport (66 atoms, 10 bands, 300 irreducible k-points): 6 s on 4 vCPUs (Intel Xeon).", "Together these used 2.0 vCPU-hours."]}}